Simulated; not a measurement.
{"material": "amorphous SiO₂/largely crystalline HfO₂ with an oxide layer of 50% La and 50% Pa", "family": "dipole layers between amorphous silica and largely crystalline hafnia", "design": {"dopant": "La", "codopant": "Pa", "share": 50}, "added_cations_1e14_per_cm2": {"La": 3.63, "Pa": 3.63}, "method": "Learned potentials made this structure. NEP89 quenched the two films, and PET-MAD relaxed them, and then, with every mass set to 25 u, melted the middle of the stack at 5000 K, held it at 3200 K for 4.5 ps, cooled it to 1400 K in 9 ps and then to 100 K, and relaxed it. r²SCAN at 500 eV (PAW, Γ point, dipole correction) then relaxed it for up to 12 steps, towards 0.12 eV/Å. Atoms tagged 0 stayed where the potentials put them, and those tagged 2 moved as one body. The undoped stacks' and crystalline oxides' values were calculated beforehand in the DFT code, with the same PAW files. A threshold shift is the vacuum step of a blank, which is the same stack with a layer of HfO₂, less this stack's.", "check_against_measurements": "This method missed its check: for six elements, differences between mean shifts were 0.32 V off, where 0.25 was allowed and predicting no change gives 0.44. That supports a large change's direction, and not its size. The other quantities are unchecked. No measured shift was compared for Pa.", "limits": "There is no silicon channel, gate metal or fixed charge, and the layer was put at the interface by hand. The potentials have no explicit long-range electrostatics. PET-MAD's energies favour large dipoles more than r²SCAN's do, so it probably exaggerates differences between layers. The slab's free faces can set its gap. The melt's height is fixed by an assumed volume for each oxide, which the added thickness mostly repeats.", "note": "This is one small glass. Its step scatters from glass to glass by 0.6 to 1.2 V, depending on the layer, so only the mean of many is a prediction. A state's shares are as the DFT code divides it among the atoms, and another division would give other shares.", "zero_of_the_shifts": "The blank only adds HfO₂ to HfO₂, which should shift nothing, yet its vacuum step lies 0.26 ± 0.05 V from that of the stack with no layer, for an unknown cause. So the zero of these shifts is unsure by about that much, and those from the blank were mostly more negative than the measured ones.", "threshold_shift_of_all_cells_V": {"mean": -0.387, "standard_error": 0.07, "cells": 128, "mean_from_the_stack_with_no_layer": -0.122}, "r2SCAN": {"vacuum_step_hafnia_less_silica_eV": -1.813, "slab_gap_eV": 3.287, "highest_filled_state_shares": {"Si": 0.0, "O": 0.92, "Hf": 0.02, "La": 0.01, "Pa": 0.06}, "lowest_empty_state_shares": {"Si": 0.0, "O": 0.1, "Hf": 0.01, "La": 0.0, "Pa": 0.88}, "threshold_shift_V": -0.04, "largest_force_left_eV_per_angstrom": 0.044, "dopants": {"La": {"effective_coordination_number": 6.76, "oxygen_bond_angstrom": 2.496, "share_of_its_oxygens_on_Si": 0.4, "share_of_its_oxygens_on_Hf": 0.8}, "Pa": {"effective_coordination_number": 5.35, "oxygen_bond_angstrom": 2.166, "share_of_its_oxygens_on_Si": 0.29, "share_of_its_oxygens_on_Hf": 0.67}}, "Si_O_Si_bridges": 40, "oxygens_on_one_Si": 16, "O_O_bonds": 0}, "structure_from_the_learned_potentials": {"cell_angstrom": [10.5, 10.5, 30.0], "elements": "Si Si Si O O O O O Si O O O O O O O O O Si O Si O O O Si O O O O O Si O Si O O Si Si O Si Si Si O O O Si O O O Si O O Si O Si Si O O O O O O O O Si O O O Si Si O Si Si Hf O O Hf Hf O Hf O O O O O O Hf O Hf O Hf Hf O O Hf Hf O O O O Hf O O Hf O O O O Hf Hf Hf O Hf O O O O O Hf O O O O O Hf O Hf Hf O Hf O O O Hf O Hf O O O O O Hf O O O La La O Pa O O Pa La La Pa O O O O O O O O O O O O Pa O", "tags": "101000110010010110110100101010110101100011110110011011010001100101011000122122212221121222221212122211121121112211112121112121221111222221211121111111111111111111111111", "positions_angstrom": [[3.222, 7.357, 16.096], [5.356, 6.507, 6.054], [5.462, 1.725, 9.42], [4.18, 5.397, 5.893], [1.628, 4.806, 5.822], [1.114, 8.47, 7.988], [4.552, 2.662, 10.379], [7.684, 7.944, 11.418], [8.049, 5.33, 6.266], [6.78, 2.412, 8.719], [9.6, 2.145, 10.226], [6.089, 2.103, 6.202], [2.906, 4.525, 8.118], [2.521, 1.691, 13.67], [0.042, 10.028, 6.19], [5.417, 1.011, 12.992], [5.876, 6.388, 12.36], [6.75, 5.894, 5.461], [2.965, 5.598, 9.305], [7.776, 10.384, 12.219], [1.043, 8.726, 6.396], [5.477, 7.833, 9.996], [2.514, 9.02, 5.837], [9.442, 9.755, 8.522], [0.343, 1.09, 9.886], [4.476, 9.098, 7.74], [3.725, 5.769, 16.052], [7.927, 3.803, 6.775], [10.416, 1.222, 13.456], [8.487, 1.21, 6.971], [9.221, 3.648, 10.82], [1.348, 1.454, 11.175], [0.017, 8.71, 9.146], [6.596, 6.09, 15.368], [3.513, 2.834, 6.181], [1.382, 0.942, 12.753], [8.368, 8.891, 12.569], [0.571, 7.324, 5.736], [4.574, 1.642, 6.554], [4.758, 7.742, 8.574], [4.128, 3.915, 11.279], [7.927, 3.649, 11.795], [5.947, 0.503, 10.363], [4.942, 3.955, 12.657], [0.358, 5.767, 6.175], [9.428, 3.931, 19.6], [0.576, 9.921, 10.147], [5.62, 6.753, 7.637], [9.351, 6.058, 8.701], [1.601, 5.652, 10.17], [8.996, 4.8, 9.668], [4.083, 9.208, 6.16], [4.18, 5.194, 10.302], [1.326, 5.058, 11.655], [9.804, 0.37, 7.394], [9.782, 7.358, 9.585], [4.896, 7.964, 5.435], [0.142, 5.61, 7.796], [4.504, 1.344, 8.158], [9.951, 8.7, 12.453], [2.58, 3.993, 11.916], [0.369, 1.413, 8.098], [4.37, 0.25, 5.736], [6.081, 7.72, 11.501], [9.456, 5.36, 5.44], [1.862, 9.879, 12.993], [3.315, 7.041, 8.741], [9.928, 1.331, 15.016], [6.184, 0.105, 11.936], [8.207, 6.273, 7.587], [3.06, 4.377, 6.494], [7.349, 2.369, 7.183], [1.636, 1.411, 16.883], [9.921, 5.227, 24.509], [6.424, 8.034, 24.564], [7.936, 4.994, 20.33], [1.174, 9.185, 24.133], [9.923, 10.477, 24.51], [8.172, 3.934, 24.138], [8.717, 5.524, 14.085], [1.173, 7.715, 22.742], [1.171, 5.191, 22.551], [2.922, 5.227, 24.504], [3.061, 6.492, 20.97], [2.112, 7.689, 17.252], [2.923, 1.351, 23.034], [0.215, 0.156, 15.879], [8.175, 9.184, 24.137], [6.42, 2.784, 24.565], [6.422, 1.348, 23.039], [1.172, 3.935, 24.132], [8.17, 2.463, 22.751], [3.132, 9.318, 19.539], [2.924, 6.601, 23.034], [8.419, 7.114, 15.378], [4.681, 10.44, 22.552], [1.461, 5.442, 18.887], [2.924, 8.037, 24.56], [4.678, 5.191, 22.553], [4.673, 3.935, 24.135], [0.751, 8.459, 19.797], [7.815, 1.513, 18.369], [8.274, 0.763, 20.119], [8.173, 7.714, 22.748], [6.97, 5.864, 18.649], [6.398, 6.602, 20.941], [8.172, 5.188, 22.554], [3.025, 4.326, 17.695], [0.98, 8.066, 13.537], [1.478, 10.287, 20.293], [4.675, 7.715, 22.746], [9.92, 1.349, 23.037], [5.159, 4.096, 17.446], [10.111, 1.26, 20.865], [4.681, 7.988, 16.579], [3.16, 2.712, 16.382], [8.172, 10.439, 22.555], [5.663, 5.968, 17.099], [6.422, 5.225, 24.511], [8.972, 6.665, 20.282], [6.042, 3.335, 14.902], [4.112, 6.264, 18.619], [1.171, 10.44, 22.55], [4.751, 2.241, 20.362], [9.926, 8.036, 24.56], [4.783, 5.5, 20.388], [4.676, 9.185, 24.135], [1.17, 2.464, 22.743], [2.259, 7.266, 19.294], [8.362, 1.429, 15.27], [9.681, 6.331, 16.976], [7.911, 8.052, 17.232], [6.424, 6.598, 23.038], [4.673, 2.465, 22.745], [9.922, 6.6, 23.036], [6.423, 10.475, 24.513], [2.924, 10.477, 24.503], [5.963, 8.979, 19.196], [2.921, 2.787, 24.558], [0.228, 2.57, 15.77], [7.613, 7.837, 19.245], [2.833, 1.414, 20.888], [9.923, 2.786, 24.562], [6.084, 3.892, 20.471], [1.101, 3.576, 20.475], [4.069, 10.259, 14.273], [8.732, 9.495, 19.472], [6.938, 4.719, 13.434], [1.508, 4.788, 16.293], [3.034, 10.453, 16.57], [6.794, 2.259, 16.609], [3.228, 3.819, 14.395], [10.324, 8.888, 17.411], [4.634, 9.887, 17.913], [0.938, 0.362, 18.499], [10.348, 7.949, 15.113], [1.379, 6.206, 12.783], [5.46, 9.095, 12.217], [3.539, 3.856, 19.815], [5.705, 0.376, 16.251], [2.803, 7.977, 14.675], [10.492, 4.179, 11.701], [4.779, 1.421, 18.624], [7.845, 8.442, 14.039], [6.471, 1.266, 20.931], [1.43, 2.951, 18.244], [10.204, 4.419, 17.246], [8.184, 3.851, 16.824]]}, "structure_after_r2SCAN": {"cell_angstrom": [10.5, 10.5, 30.0], "elements": "Si Si Si O O O O O Si O O O O O O O O O Si O Si O O O Si O O O O O Si O Si O O Si Si O Si Si Si O O O Si O O O Si O O Si O Si Si O O O O O O O O Si O O O Si Si O Si Si Hf O O Hf Hf O Hf O O O O O O Hf O Hf O Hf Hf O O Hf Hf O O O O Hf O O Hf O O O O Hf Hf Hf O Hf O O O O O Hf O O O O O Hf O Hf Hf O Hf O O O Hf O Hf O O O O O Hf O O O La La O Pa O O Pa La La Pa O O O O O O O O O O O O Pa O", "tags": "101000110010010110110100101010110101100011110110011011010001100101011000122122212221121222221212122211121121112211112121112121221111222221211121111111111111111111111111", "positions_angstrom": [[3.516, 7.318, 15.865], [5.356, 6.507, 6.054], [5.486, 1.701, 9.406], [4.18, 5.397, 5.893], [1.628, 4.806, 5.822], [1.114, 8.47, 7.988], [4.642, 2.626, 10.428], [7.792, 7.865, 11.294], [8.049, 5.33, 6.266], [6.78, 2.412, 8.719], [9.663, 2.119, 10.224], [6.089, 2.103, 6.202], [2.906, 4.525, 8.118], [2.72, 1.627, 13.468], [0.042, 10.028, 6.19], [5.77, 1.04, 12.895], [5.926, 6.424, 12.297], [6.75, 5.894, 5.461], [2.993, 5.594, 9.299], [8.043, 10.319, 11.957], [1.043, 8.726, 6.396], [5.492, 7.862, 9.978], [2.514, 9.02, 5.837], [9.442, 9.755, 8.522], [0.4, 1.086, 9.825], [4.476, 9.098, 7.74], [4.009, 5.729, 15.826], [7.927, 3.803, 6.775], [10.636, 1.14, 13.244], [8.487, 1.21, 6.971], [9.248, 3.615, 10.767], [1.532, 1.453, 10.989], [0.017, 8.71, 9.146], [6.855, 6.103, 15.165], [3.513, 2.834, 6.181], [1.603, 0.877, 12.535], [8.585, 8.819, 12.37], [0.571, 7.324, 5.736], [4.574, 1.642, 6.554], [4.758, 7.742, 8.574], [4.162, 3.891, 11.274], [7.933, 3.601, 11.702], [6.036, 0.451, 10.268], [4.873, 4.036, 12.706], [0.358, 5.767, 6.175], [9.805, 3.902, 19.395], [0.59, 9.926, 10.125], [5.62, 6.753, 7.637], [9.351, 6.058, 8.701], [1.608, 5.691, 10.136], [9.011, 4.779, 9.639], [4.083, 9.208, 6.16], [4.209, 5.175, 10.292], [1.351, 5.006, 11.566], [9.804, 0.37, 7.394], [9.791, 7.353, 9.574], [4.896, 7.964, 5.435], [0.142, 5.61, 7.796], [4.504, 1.344, 8.158], [10.156, 8.519, 12.234], [2.56, 3.883, 11.736], [0.369, 1.413, 8.098], [4.37, 0.25, 5.736], [6.184, 7.738, 11.431], [9.456, 5.36, 5.44], [2.085, 9.816, 12.741], [3.315, 7.041, 8.741], [10.242, 1.297, 14.816], [6.446, 0.105, 11.809], [8.207, 6.273, 7.587], [3.06, 4.377, 6.494], [7.349, 2.369, 7.183], [1.965, 1.372, 16.666], [10.303, 5.183, 24.268], [6.806, 7.99, 24.324], [8.293, 4.955, 20.111], [1.556, 9.141, 23.893], [10.305, 10.433, 24.27], [8.554, 3.89, 23.897], [8.862, 5.575, 13.771], [1.555, 7.671, 22.502], [1.553, 5.147, 22.31], [3.304, 5.183, 24.264], [3.437, 6.455, 20.737], [2.425, 7.649, 17.044], [3.305, 1.308, 22.794], [0.565, 0.152, 15.677], [8.557, 9.14, 23.897], [6.802, 2.74, 24.325], [6.804, 1.304, 22.799], [1.554, 3.891, 23.892], [8.552, 2.42, 22.511], [3.479, 9.276, 19.281], [3.306, 6.557, 22.794], [8.71, 7.07, 15.127], [5.063, 10.396, 22.312], [1.783, 5.405, 18.687], [3.306, 7.993, 24.32], [5.06, 5.148, 22.312], [5.055, 3.891, 23.894], [1.105, 8.421, 19.608], [8.204, 1.462, 18.159], [8.656, 0.717, 19.901], [8.555, 7.67, 22.508], [7.287, 5.821, 18.436], [6.763, 6.559, 20.713], [8.554, 5.144, 22.314], [3.356, 4.3, 17.466], [1.226, 8.029, 13.338], [1.834, 10.243, 20.067], [5.057, 7.672, 22.506], [10.302, 1.305, 22.797], [5.491, 4.067, 17.216], [10.502, 1.218, 20.633], [4.967, 7.958, 16.359], [3.44, 2.724, 16.128], [8.554, 10.395, 22.314], [5.968, 5.941, 16.901], [6.804, 5.181, 24.271], [9.327, 6.619, 20.038], [6.576, 3.27, 14.71], [4.432, 6.223, 18.39], [1.553, 10.396, 22.31], [5.137, 2.202, 20.117], [10.308, 7.993, 24.32], [5.149, 5.463, 20.148], [5.058, 9.141, 23.895], [1.552, 2.42, 22.503], [2.594, 7.22, 19.079], [8.695, 1.35, 15.165], [9.963, 6.218, 16.66], [8.274, 8.014, 17.037], [6.806, 6.555, 22.798], [5.055, 2.422, 22.505], [10.304, 6.556, 22.796], [6.805, 10.431, 24.273], [3.306, 10.434, 24.263], [6.289, 8.902, 18.979], [3.303, 2.743, 24.318], [0.573, 2.586, 15.486], [7.947, 7.801, 19.029], [3.218, 1.376, 20.641], [10.305, 2.743, 24.322], [6.452, 3.853, 20.248], [1.5, 3.516, 20.265], [4.321, 10.316, 14.072], [9.089, 9.442, 19.268], [7.004, 4.763, 13.279], [1.766, 4.827, 16.122], [3.352, 10.428, 16.384], [7.11, 2.207, 16.426], [2.87, 3.911, 14.224], [10.651, 8.836, 17.198], [4.98, 9.837, 17.689], [1.289, 0.332, 18.288], [10.619, 7.983, 14.912], [1.539, 6.055, 12.784], [5.676, 9.132, 12.172], [3.902, 3.814, 19.57], [6.018, 0.317, 16.058], [3.061, 7.939, 14.457], [10.504, 4.164, 11.663], [5.21, 1.388, 18.377], [8.103, 8.479, 13.877], [6.846, 1.223, 20.695], [1.726, 2.933, 18.003], [10.489, 4.353, 17.107], [8.517, 3.795, 16.656]]}, "run_times": ["melt and quench of 2 cells with the learned potential PET-MAD, 64 runs (168 atoms): 1,933 to 6,230 s each on 4 vCPUs (AMD EPYC, Intel Xeon).", "r²SCAN relaxation, 128 runs (168 atoms): 371 to 2,107 s each on 16 vCPUs (AMD EPYC, Intel Xeon).", "HSE06 single point, 4 runs (168 atoms): 621 to 896 s each on 16 vCPUs (AMD EPYC, Intel Xeon)."]}